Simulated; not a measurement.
{"formula": "Pd7Cu4Ga", "space_group": "P-3m1", "property": "optical response and colour of a metal", "method": {"name": "r²SCAN", "program": "dft", "known_error": "In our tests on 21 metals, its reflectance near 633 nm missed the measured one by 4 percentage points in the median, but by 19 to 28 in copper, TiN and AuAl₂, and in an earlier test by 38 in VN."}, "notes": ["The spectrum is that of independent particles, without local fields or spin–orbit coupling. The free electrons' damping isn't calculated, but taken as 0.1 eV. The transitions between bands are smeared by 0.1 eV, and their lifetimes, which would smooth peaks and dips, are left out.", "A reflectance is a flat surface's at normal incidence, and the colour is that of its mirror reflection in daylight. They and ε are means over polarisations. The film is free-standing and has that mean ε, and the sunlight is AM1.5G. The sphere is far smaller than the wavelength, and a value for a range is a mean over photon energy.", "r²SCAN puts the filled d bands of Cu too high, so any transitions from them begin too low, in a true metal by some tenths of an eV.", "The lowest plasmon is taken as the first energy at which ε₁ rises through zero with an ε₂ under 2, or under 5 if that zero is sharp."], "values": {"unscreened_plasma_energy_of_free_electrons_eV": 4.68, "least_unscreened_plasma_energy_over_polarisations_eV": 4.4, "polarisation_of_plasmon_and_onset": "along c", "lowest_plasmon_eV": null, "interband_onset_eV": null, "reflectance_percent": {"450 nm": 54, "550 nm": 61, "633 nm": 65, "650 nm": 65}, "permittivity_at_633_nm": {"ε1": -10, "ε2": 17}, "interband_ε2": {"0.5 eV": 76, "0.75 eV": 45, "1 eV": 35, "1.25 eV": 29, "1.5 eV": 25, "2 eV": 16, "3 eV": 9.5, "5 eV": 5.6}, "plasmonic_quality_−ε1/ε2_at_633_nm": 0.59, "colour_CIELAB": {"L*": 82, "a*": 1, "b*": 6, "C*": 6}, "sunlight_absorbed_by_an_opaque_piece_percent": 34, "daylight_through_a_10_nm_film_percent": 29, "width_of_hyperbolic_range_eV": 0.0, "absorption_of_a_small_sphere_in_water_um2_per_um3": {"400 to 700 nm": 21, "700 to 1350 nm": 4.6}, "mean_interband_ε2_from_800_to_2500_nm": 38}, "structure": {"cell": {"a": 4.269, "c": 10.434}, "sites": [["Pd", "1a", 0, 0, 0], ["Pd", "2c", 0, 0, 0.264], ["Pd", "2d", "1/3", "2/3", 0.1543], ["Pd", "2d", "1/3", "2/3", 0.4225], ["Cu", "2d", "1/3", "2/3", 0.6758], ["Cu", "2d", "1/3", "2/3", 0.9106], ["Ga", "1b", 0, 0, 0.5]], "relaxed_in": "r²SCAN", "starting_structure": "a calculated one from the Alexandria database"}, "ground_state": {"method": "r²SCAN", "program": "dft", "energy_above_hull_meV_per_atom": 41, "magnetic_order": "none"}, "notes_on_the_results": {"notes": ["The free electrons' plasma energy is 4.68 eV (4.4 across c and 5.2 along c). The plasmon is given for light polarised along c, where the crystal conducts best. That polarisation's ε₁ first rises through zero at 4.93 eV, but with an ε₂ of 5.4 that is too damped to count as a plasmon. That polarisation has no plasmon up to 24 eV.", "For light polarised along c, the ε₂ of the transitions between bands is already over 1 at 0.3 eV, the lowest energy that is looked at, so no onset is given.", "The absorption of a small sphere of it in water has no strong, clear peak between 0.5 and 5 eV, but rises to 69 μm² per μm³ by 5 eV. The sphere's plasmon needs ε₁ near −3.5 and a small ε₂.", "From 4.93 eV to 5.13 eV, ε₁ is negative for one polarisation and positive for another, and that is the widest of several such stretches. But to count as hyperbolic it has to be larger in size than ε₂ in both, and no such range is 0.05 eV wide. Within that stretch it comes nearest at 5.08 eV, where ε is −0.14 + 5.7i across c and 0.14 + 5.8i along c."]}, "run_times": {"this_property": ["r²SCAN single point with independent-particle optics (12 atoms, 450 k-points, 197 bands, k·p interpolation between the k-points): 2.0 min on 4 vCPUs (Intel Xeon)."]}}